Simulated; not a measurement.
{"formula": "C6H8MnO4S2", "space_group": "P2_12_12", "property": "magnetocrystalline anisotropy and orbital moments", "method": {"name": "r²SCAN with spin–orbit coupling, in the projected form, by second variation, without the spins' canting", "program": "dft", "known_error": "On insulators with first-row d³ or high-spin d⁵ ions in our tests, it missed the measured anisotropy by up to 0.35 meV per magnetic atom. On eight of those in the DFT code, second variation missed by up to 0.13 meV, which was half of that crystal's measured value, and gave the wrong sign for one with a tiny anisotropy. r²SCAN has no unique form for spins that can tilt. On 60 random magnets with small cells, in the DFT code but with older PAW data and coarser k-meshes, the spin–orbit part in its multicollinear form, which we trust less, differed from the projected form's by a median of 21%, and had the other sign for 6."}, "notes": ["These values belong to the calculated collinear order, which may well not be the real one, and another order would have others.", "In the calculated order, spins are opposed in all of the Mn–Mn pairs at 5.41 Å and in none at 5.54 Å. The real crystal's pattern can be another.", "The anisotropy is for 0 K, and includes the dipolar energy. We haven't tested the orbital moments against measurements.", "The remaining notes are on the crystal's structure and ground state.", "Without a U, the gap in r²SCAN+rVV10 of a compound with moments on an open d shell can be several times too narrow.", "r²SCAN+rVV10 can choose the wrong magnetic order, or give one to a crystal that really has none."], "caution": "Some of these results are doubtful; see the notes after them.", "values": {"anisotropy_constant_MJ_per_m3": 0.0038, "anisotropy_energy_meV_per_magnetic_atom": 0.0049, "easy_axis": "a", "hard_axis": "b", "direction_is_clear_of_the_known_error": false, "orbital_moments_μB": {"spins along a": {"Mn": 0.002}, "spins along c": {"Mn": 0.002}}}, "structure": {"cell": {"a": 5.537, "b": 9.276, "c": 8.091}, "sites": [["Mn", "2a", 0, 0, 0.0146], ["H", "4c", 0.0141, 0.2916, 0.4046], ["H", "4c", 0.162, 0.6214, 0.2539], ["H", "4c", 0.1774, 0.9315, 0.5487], ["H", "4c", 0.2422, 0.0815, 0.4236], ["C", "4c", 0.0528, 0.7171, 0.2777], ["C", "4c", 0.1338, 0.9832, 0.431], ["C", "4c", 0.16, 0.2887, 0.1579], ["O", "4c", 0.2061, 0.1866, 0.0619], ["O", "4c", 0.2205, 0.9046, 0.834], ["S", "4c", 0.2464, 0.8731, 0.2623]], "relaxed_in": "r²SCAN+rVV10", "starting_structure": "a measured one from the Crystallography Open Database"}, "ground_state": {"method": "r²SCAN+rVV10", "program": "dft", "energy_above_hull_meV_per_atom": 157, "magnetic_order": "antiferromagnetic"}, "notes_on_the_results": {"notes": ["Spin–orbit coupling is added to the collinear state by second variation. In r²SCAN the spin moments within atomic spheres are Mn ±4.12 μB. Without spin–orbit coupling, and on a rough k-mesh, the gap is about 3.2 eV.", "The easiest direction comes out as a. Spins along c cost 0.0049 meV per magnetic atom more, and along b, the hardest, 0.0109. The barrier between the first two is K = 0.0038 MJ/m³. K is less than semilocal functionals usually miss by in an insulator, so which direction is easier isn't settled.", "In meV per magnetic atom, the energy along c less that along a is made of −0.0024 from spin–orbit coupling in second variation and +0.0073 from the dipolar fields between the atoms (without a sample's shape). Half the change in each element's spin–orbit energy is Mn +0.0024, H +0.0000, C +0.0001, O −0.0027, S −0.0023. That splits what two elements cause together equally between them, and would add up to the first part if second order were exact.", "Orbital moments are means over a site's atoms, projected on orthogonalised (Löwdin) atomic orbitals, in second variation, and positive where parallel to the atom's spin.", "The dipolar part is summed over the spin density of the run without spin–orbit coupling. It leaves out each atom's field on itself, taking an atom to be all the points that lie nearest to it. With touching spheres as the atoms, it would be +0.0068 meV per magnetic atom, in place of +0.0073.", "In its projected form, r²SCAN sees the spin density only along the direction that is being tested, so a tilt of the spins away from that direction has no exchange field. Symmetry lets the spins cant when they lie along some of these directions. The projected form leaves out the energy of that canting, which can exceed the whole anisotropy, and reverse its sign. Second variation in the multicollinear form, which includes canting but can also give an ion a false anisotropy, above all one of spin ½, would make the whole energy along c less that along a +0.0061 meV per magnetic atom, in place of +0.0049.", "The finest k-mesh has 288 points, with a smearing of 0.05 eV. The directions are compared by their free energies at that smearing. The PAW data and the cutoff, of 594 eV, are the defaults of the DFT code.", "The remaining notes are on the crystal's structure and ground state.", "Its volume ends 5% smaller than in the measured structure from which it began. The calculation leaves out thermal and zero-point expansion."]}, "run_times": {"this_property": ["r²SCAN single point (42 atoms, 36 k-points, spin-polarised): 29 s on 8 vCPUs (Intel Xeon).", "NumPy and SciPy, dipolar sum over the spin density: 37 s on 8 vCPUs (Intel Xeon).", "r²SCAN single point with force-theorem magnetic anisotropy, continued from the converged state, 2 runs (42 atoms, 36 k-points, 288-point k-mesh for the non-self-consistent bands, spin-polarised): 5.5 to 6.9 min each on 8 vCPUs (Intel Xeon).", "Together these used 1.8 vCPU-hours."]}}